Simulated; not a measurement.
{"formula": "CaAg2PuCl8", "space_group": "P2/m", "property": "magnetic ground state among collinear orders", "method": {"name": "r²SCAN+U (U = 1 eV on Pu)", "program": "dft", "known_error": "Our tests don't give its error for the magnetic order of a compound of Np or Pu, and it can choose the wrong order, or give one to a crystal that really has none."}, "notes": ["The moments are spins alone, and a site's is that within a sphere whose radius is about 0.4 of its atom's shortest bond.", "A label such as Cl2 counts that element's sites, in the structure's order.", "The values with spin–orbit coupling rest on a further run, with no atom moved and the spins started along c. All the others leave it out. A small change in an actinide's spin doesn't show that the coupling matters little.", "The moments on plutonium are the spins alone, without the orbital moment, which opposes the spin and is usually as large or larger. The real moments on plutonium, and their order, may be quite different, or they may vanish. With five 5f electrons plutonium's real moment is about 1 μB at most, and with six it is zero, so a larger spin here doesn't mean a larger real moment."], "caution": "Some of these results are doubtful; see the notes after them.", "structure": {"cell": {"a": 6.204, "b": 8.189, "c": 6.452, "beta": 93.22}, "sites": [["Ag", "2i", 0, 0.2417, 0], ["Ca", "1g", 0.5, 0, 0.5], ["Pu", "1h", 0.5, 0.5, 0.5], ["Cl", "2m", 0.2282, 0, 0.1667], ["Cl", "2n", 0.2266, 0.5, 0.1733], ["Cl", "4o", 0.2783, 0.2616, 0.6616]], "relaxed_in": "r²SCAN+U (U = 1 eV on Pu)", "starting_structure": "a calculated one from the Alexandria database"}, "values": {"magnetic_order": "antiferromagnetic", "kind_of_order_is_decided_in_this_method": true, "net_moment_μB_per_formula_unit": 0.0, "site_moments_μB": {"Pu": [4.06, -4.06], "Cl2": [0.04, -0.04]}, "with_spin_orbit": {"sizes_of_spin_moments_μB": {"Pu": 3.85}}, "without_it_on_the_same_k_points": {"sizes_of_spin_moments_μB": {"Pu": 4.06}}, "list_of_orders": [{"order": "the ground state's order (spins opposed in none of the Pu–Pu pairs at 6.20 Å, all at 6.45 Å and all at 8.19 Å)", "energy_meV_per_magnetic_atom": -2.1}, {"order": "spins opposed in none of the Pu–Pu pairs at 6.20 Å, all at 6.45 Å and none at 8.19 Å", "energy_meV_per_magnetic_atom": -1.8}, {"order": "spins opposed in all of the Pu–Pu pairs at 6.20 Å, none at 6.45 Å and all at 8.19 Å", "energy_meV_per_magnetic_atom": -1.4}, {"order": "spins opposed in all of the Pu–Pu pairs at 6.20 Å, none at 6.45 Å and none at 8.19 Å", "energy_meV_per_magnetic_atom": -1.2}, {"order": "parallel spins", "energy_meV_per_magnetic_atom": 0}]}, "ground_state": {"method": "r²SCAN+U", "program": "dft", "energy_above_hull_meV_per_atom": 25}, "notes_on_the_results": {"notes": ["By their coarse meshes of k-points, the list's energies can be several meV off.", "Spins are parallel out to 6.20 Å, and opposed in all of the Pu–Pu pairs at 6.45 Å and in all at 8.19 Å. The spins form alternating (011) layers, 5.1 Å apart. With its spins parallel, the net moment is 4.00 μB per formula unit, which counts the spin outside the spheres too.", "This is the lowest state found from eight collinear starts. The list's distances and energies, per Pu, are from rougher runs with fewer k-points, on the structure relaxed from parallel spins. With the full k-points, and relaxed only where that promised a gain, this state lies 1.6 meV per Pu below parallel spins. Relaxing this order promised next to no gain, so its structure is the one to which the parallel start relaxed. The list leaves out further states, from −0.7 up.", "The electrons with a U may settle in several states, and this is the lowest that a search found in this cell."]}}